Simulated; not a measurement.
{"formula": "CaAl6(SO4)4(OH)12", "space_group": "R-3m", "property": "electric field gradients and quadrupole couplings", "method": {"name": "r²SCAN+rVV10", "program": "dft", "known_error": "In our tests on 74 crystals, 83 quadrupole couplings of various elements lay typically 10% from the measured ones, and within 25% four times in five, though small ones can be far off."}, "notes": ["The gradients are for atoms at rest. Vzz is the tensor's principal value of largest size. A coupling is the size of eQVzz/h, for the isotope's tabulated quadrupole moment Q (Stone, IAEA, INDC(NDS)-0833, 2021). A site's number counts its element's sites in the structure's order.", "Our tests had no ²H. Where water or a CH₃, NH₃ or NH₄ group turns, a measured coupling is an average, and can be far smaller.", "The remaining notes are on the crystal's structure and ground state.", "The gap in r²SCAN+rVV10 is typically 20 to 30% too narrow, by our tests."], "caution": "Some of these results are doubtful; see the notes after them.", "values": {"sites": {"Ca": {"Vzz_1e21_V_per_m2": -3.19, "asymmetry": 0.0, "isotope": "43Ca", "quadrupole_coupling_size_MHz": 3.15, "highest_NQR_line_MHz": 0.675}, "Al": {"Vzz_1e21_V_per_m2": 2.54, "asymmetry": 0.07, "Vzz_axis": "towards a neighbouring O", "isotope": "27Al", "quadrupole_coupling_size_MHz": 9.0, "highest_NQR_line_MHz": 2.7}, "H1": {"Vzz_1e21_V_per_m2": 3.67, "asymmetry": 0.06, "isotope": "2H", "quadrupole_coupling_size_MHz": 0.253, "highest_NQR_line_MHz": 0.194}, "H2": {"Vzz_1e21_V_per_m2": 3.87, "asymmetry": 0.11, "isotope": "2H", "quadrupole_coupling_size_MHz": 0.267, "highest_NQR_line_MHz": 0.208}, "S1": {"Vzz_1e21_V_per_m2": -2.52, "asymmetry": 0.0, "isotope": "33S", "quadrupole_coupling_size_MHz": 4.22, "highest_NQR_line_MHz": 2.11}, "S2": {"Vzz_1e21_V_per_m2": -1.78, "asymmetry": 0.0, "isotope": "33S", "quadrupole_coupling_size_MHz": 2.99, "highest_NQR_line_MHz": 1.49}, "O1": {"Vzz_1e21_V_per_m2": 13.1, "asymmetry": 0.0, "isotope": "17O", "quadrupole_coupling_size_MHz": 8.08, "highest_NQR_line_MHz": 2.42}, "O2": {"Vzz_1e21_V_per_m2": 13.1, "asymmetry": 0.0, "isotope": "17O", "quadrupole_coupling_size_MHz": 8.12, "highest_NQR_line_MHz": 2.44}, "O3": {"Vzz_1e21_V_per_m2": 14.0, "asymmetry": 0.22, "isotope": "17O", "quadrupole_coupling_size_MHz": 8.67, "highest_NQR_line_MHz": 2.58}, "O4": {"Vzz_1e21_V_per_m2": 14.0, "asymmetry": 0.3, "isotope": "17O", "quadrupole_coupling_size_MHz": 8.69, "highest_NQR_line_MHz": 2.56}, "O5": {"Vzz_1e21_V_per_m2": 9.69, "asymmetry": 0.66, "isotope": "17O", "quadrupole_coupling_size_MHz": 6.0, "highest_NQR_line_MHz": 1.68}, "O6": {"Vzz_1e21_V_per_m2": 11.6, "asymmetry": 0.96, "isotope": "17O", "quadrupole_coupling_size_MHz": 7.2, "highest_NQR_line_MHz": 1.92}}}, "structure": {"cell": {"a": 6.962, "c": 32.873}, "sites": [["Ca", "3a", 0, 0, 0], ["Al", "18h", 0.1653, 0.8347, 0.5842], ["H", "18h", 0.1339, 0.8661, 0.7239], ["H", "18h", 0.1445, 0.8555, 0.2199], ["S", "6c", 0, 0, 0.1519], ["S", "6c", 0, 0, 0.3429], ["O", "6c", 0, 0, 0.1963], ["O", "6c", 0, 0, 0.2986], ["O", "18h", 0.116, 0.884, 0.1368], ["O", "18h", 0.1159, 0.8841, 0.6419], ["O", "18h", 0.1213, 0.8787, 0.9353], ["O", "18h", 0.1298, 0.8702, 0.4267]], "relaxed_in": "r²SCAN+rVV10", "starting_structure": "a calculated one from the Materials Project"}, "ground_state": {"method": "r²SCAN+rVV10", "program": "dft", "energy_above_hull_meV_per_atom": 0, "magnetic_order": "none"}, "notes_on_the_results": {"notes": ["Among the atoms of Al, Vzz lies along 3 different directions.", "By Löwdin's projections, Al's p orbital along the axis of Vzz holds 0.40 electrons, and the two across it 0.41 each on average. These counts move charge from anions to cations, so they compare only between sites with like neighbours, and to about 0.03 electron. In our tests an imbalance of under 0.2 electron followed the gradient poorly.", "Where the asymmetry is near 1, Vzz's sign and axis say little."]}, "run_times": {"this_property": ["r²SCAN+rVV10 single point with electric field gradients (51 atoms, 108 k-points): 14 s on 16 vCPUs (AMD EPYC).", "r²SCAN+rVV10 single point (51 atoms, 108 k-points): 19 s on 16 vCPUs (AMD EPYC).", "Together these used 8.8 vCPU-minutes."]}}